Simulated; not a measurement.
{"formula": "PbTeO3", "space_group": "P4_1", "property": "point defect", "of": {"defect": "Pb vacancy"}, "method": {"name": "HSE06 supercell at one k-point, with the atoms held where r²SCAN left them after a search in PBEsol, and corrected for its size", "program": "VASP 6.6.1, with our DFT code for the band gap and the permittivities, and pydefect 0.10.1 for the correction"}, "notes": ["Charges from +4 to −2 were calculated, in a supercell of 80 atoms whose images lie 10.7 Å apart. There, at one mean-value k-point, away from Γ, VASP relaxed 50 defect structures with PBEsol, and then, with r²SCAN, the best at each charge that the defect held. A relaxation stops, often at its first step in the second functional, once it is predicted to gain under 4 meV more in the first or 8 meV in the second, and that gain is counted. One that runs out of steps may have up to 50 meV left. The size correction (after Kumagai and Oba) uses a static permittivity of 22 to 28 by axis.", "Each charge's spin was chosen at a k-point that splits degenerate levels, and in PBEsol unless another came close there, so a higher one may be the true one. Only the nearest neighbours are listed, so longer bonds may be left out.", "The remaining notes are on the crystal's structure and ground state.", "The gap in r²SCAN is typically 20 to 30% too narrow, by our tests.", "With spin–orbit coupling a gap in r²SCAN is usually too narrow, so it needn't be nearer the real one than the gap without."], "caution": "Some of these results are doubtful; see the notes after them.", "structure": {"cell": {"a": 5.363, "c": 11.998}, "sites": [["Pb", "4a", 0.2442, 0.2441, 0], ["Te", "4a", 0.2497, 0.2562, 0.4913], ["O", "4a", 0.018, 0.6143, 0.3387], ["O", "4a", 0.0634, 0.8801, 0.9521], ["O", "4a", 0.1215, 0.4773, 0.5976]], "relaxed_in": "r²SCAN", "starting_structure": "a calculated one from the Materials Project"}, "values": {"host_band_gap_eV": 3.82, "stable_charges": [3, 2, -2], "further_charges_may_be_stable": true, "transition_levels": [{"charges": "+3/+2", "above_valence_band_eV": 0.28, "below_conduction_band_eV": 3.54}, {"charges": "+2/-2", "above_valence_band_eV": 1.22, "below_conduction_band_eV": 2.6}]}, "ground_state": {"method": "r²SCAN", "program": "our DFT code", "energy_above_hull_meV_per_atom": 0, "magnetic_order": "none"}, "notes_on_the_results": {"notes": ["VASP then ran HSE06 on eight of the defect's structures and on the perfect cell, with the atoms held. Those are the states that were stable in r²SCAN or might become so, and the hybrid hasn't tested any other charge. The valence-band top is the perfect cell's highest level, moved by r²SCAN's step from its k-point to the true top, and the gap of 3.8 eV is HSE06's by our DFT code. These values leave out spin–orbit coupling, which narrows the ground state's gap by 0.19 eV.", "As the Fermi level rises through the gap, the defect's charge goes from +3 to +2, then −2. (+3/+2) lies 0.28 eV above the valence-band top and 3.54 eV below the conduction-band bottom. (+2/−2) lies 1.22 eV above the valence-band top and 2.60 eV below the conduction-band bottom. It takes more than one electron at once (negative U), and there the charge +1 lies 0.61 eV higher, 0 lies 0.26 eV higher and −1 lies 0.54 eV higher.", "Counting from the valence-band top, the study from r²SCAN's energies, in the same gap, has (+3/+2) at 0.24 eV; (+2/−2) at 1.09 eV.", "At a charge of −2, its 6 nearest O (at first 2.25 to 2.73 Å away) move by up to 0.3 Å outwards. At a charge of +2, with two unpaired electrons and 98% of the atoms' spin on two O, one O atom nearby moves 1.6 Å towards the site, and then has 1 O at 1.22 Å, while one other O atom moves 1.1 Å towards the site. At a charge of +3, with one unpaired electron and 93% of the atoms' spin on three O, one O atom nearby moves 1.9 Å towards the site, and then has 2 O at 1.35 to 1.39 Å, while one other O atom moves 1.2 Å.", "At a charge of +4, HSE06 leaves a force of 1.9 eV/Å, net of any in the perfect cell, on an atom of a localised state that misses being stable by 0.20 eV, so that state might gain up to some tenths of an eV by relaxing.", "At a charge of +2 at least one starting structure didn't settle, or rearranged the whole cell, and is left out. At a charge of 0 or above, the vacancy's holes can bond the anions around it in many ways. So further starting structures brought those anions together, or moved one towards the empty site. The most promising new structures, if any, were also relaxed in r²SCAN, and count where it finds them clearly lower. A still lower one isn't ruled out. That near the valence-band top, and at so high a charge, (+3/+2) may not lie in the gap at all, given the error of the correction for the cell's size.", "The study in r²SCAN has these doubts, which the hybrid hasn't tested. With the Fermi level at the conduction-band bottom, Te on Pb's site and a distant vacancy of Te together cost 0.9 eV less, so there this vacancy may turn into such a pair.", "In the study in r²SCAN, the last hole at a charge of +3 is bound hardly more deeply, if at all, than one that traps itself in the perfect crystal, which gains 0.41 eV with its self-interaction avoided. So it may belong or pass to the host, and that charge may not be stable. In such a compound of Pb, HSE06's gap may be too wide as well as too narrow, and the levels' depths err with it."], "on_the_method": {"known_error": "This sort of defect wasn't checked systematically, but donors' levels deeper than 0.1 eV were 0.3 eV from measured ones on average, and anion vacancies' 0.5 eV."}}, "run_times": {"this_property": ["Our DFT code, r²SCAN single point (20 atoms, 36 k-points): 16 s on 4 vCPUs (Intel Xeon 6975P-C).", "Our DFT code, HSE06 single point with band energies (20 atoms, 16 k-points, bands at 3 k-points): 86 s on 16 vCPUs (Intel Xeon).", "Our DFT code, r²SCAN single point with band energies (20 atoms, 64 k-points, bands at 4 k-points): 12 s on 4 vCPUs (AMD EPYC 9R45).", "Our DFT code, r²SCAN DFPT Γ-point phonons, permittivity and Born charges with their ground state (20 atoms, 36 k-points, further k-points of its own for the field's response): 4.5 min on 4 vCPUs (Intel Xeon Platinum 8375C).", "pydefect, finite-size charge corrections, 59 runs: 1 to 9 s each on 4 vCPUs, summing to 2.9 min.", "Its runs, timed or not, include those on the perfect crystal, and the semilocal search for the defect's structures."]}}